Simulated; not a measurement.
{"formula": "NiCO3", "space_group": "R-3c", "property": "the elastic constants, and the bulk, shear and Young's moduli", "method": {"name": "small strains, starting from the crystal as relaxed in PBE", "program": "our DFT code", "run_in": "PBE", "as_run": ["Our DFT code strained the relaxed crystal, in PBE."], "by_quantity": ["bulk modulus: PBE, Hill's mean"], "in_general": "The cell is strained slightly along each independent direction, its atoms are relaxed, and the elastic constants are read from the stresses, in the ground state's own method and magnetic order. The moduli are Hill's means for a dense polycrystal at 0 K. They say how a perfect crystal gives at first, and nothing of when it yields or breaks. Our DFT code, VASP or ABINIT gives the forces and stresses, and our own scripts fit the constants to them. Outside our DFT code they also relax the atoms, and they correct VASP's stress for its cutoff."}, "notes": ["Our DFT code strained the relaxed crystal, in PBE."], "structure": {"cell": {"a": 4.635, "c": 14.882}, "sites": [["Ni", "6b", 0, 0, 0], ["C", "6a", 0, 0, 0.25], ["O", "18e", 0.2791, 0, 0.25]], "relaxed_in": "PBE", "starting_structure": "a measured one from the Crystallography Open Database"}, "values": {"bulk_modulus_in_GPa": 124, "shear_modulus_in_GPa": 67, "Young's_modulus_in_GPa": 170}, "notes_on_the_results": {"notes": ["Elastic constants in GPa (atoms relaxed under strains of about 1%, x along a and y in the plane of a and b): C₁₁ = 266, C₁₂ = 91.9, C₁₃ = 73.2, C₃₃ = 155, C₄₄ = 56.4, C₁₄ = 16.3.", "A polycrystal, by Hill's mean: bulk modulus 124 GPa, shear modulus 66.6 GPa, Young's modulus 170 GPa, Poisson's ratio 0.27."]}, "run_times": {"this_calculation": ["Our DFT code, PBE relaxation in a fixed cell for the elastic constants, 5 runs (10 atoms, 200 k-points, spin-polarised): from 10 s (3 steps) to 19 s (6 steps) on 16 vCPUs (AMD EPYC), summing to 70 s."]}}